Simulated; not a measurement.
{"formula": "LiInCr4S8", "space_group": "F-43m", "property": "electric field gradients and quadrupole couplings", "method": {"name": "r²SCAN", "program": "dft", "known_error": "In our tests on 74 crystals, none a known magnet or with a U, 83 quadrupole couplings lay typically 10% from the measured ones, but small ones can be far off, and in four salts with nearly degenerate d orbitals Fe's Mössbauer splittings were mostly 1.6 to 3 times too large."}, "notes": ["The gradients are for atoms at rest. Vzz is the tensor's principal value of largest size. A coupling is the size of eQVzz/h, for the isotope's tabulated quadrupole moment Q (Stone, IAEA, INDC(NDS)-0833, 2021). A site's number counts its element's sites in the structure's order.", "Spin–orbit coupling is left out, which can move the gradients at and beside In. In our tests it moved some heavy elements' by next to nothing, and Bi's in Bi₂Se₃ by over half.", "The gradients are those of the magnetic state, whose order, uneven filling of the orbitals or slight distortion can give a site a gradient or an asymmetry that the structure's symmetry forbids. Where it makes a site's atoms differ, the largest is given. An NQR line leaves out the hyperfine field of that order, which would split it.", "The remaining notes are on the crystal's structure and ground state.", "r²SCAN can choose the wrong magnetic order, or give one to a crystal that really has none."], "caution": "The crystal's structure or ground state is in some doubt; see the notes after the results.", "values": {"sites": {"Li": {"Vzz_1e21_V_per_m2": 0.0}, "In": {"Vzz_1e21_V_per_m2": 0.0}, "Cr": {"Vzz_1e21_V_per_m2": -1.18, "asymmetry": 0.0, "isotope": "53Cr", "quadrupole_coupling_size_MHz": 4.3, "highest_NQR_line_MHz": 2.15}, "S1": {"Vzz_1e21_V_per_m2": 6.7, "asymmetry": 0.0, "Vzz_axis": "along ⟨111⟩ (towards a neighbouring In)", "isotope": "33S", "quadrupole_coupling_size_MHz": 11.2, "highest_NQR_line_MHz": 5.62}, "S2": {"Vzz_1e21_V_per_m2": -2.44, "asymmetry": 0.0, "Vzz_axis": "along ⟨111⟩ (towards a neighbouring Li)", "isotope": "33S", "quadrupole_coupling_size_MHz": 4.1, "highest_NQR_line_MHz": 2.05}}}, "structure": {"cell": {"a": 10.188}, "sites": [["Li", "4a", 0, 0, 0], ["In", "4c", 0.25, 0.25, 0.25], ["Cr", "16e", 0.6295, 0.6295, 0.6295], ["S", "16e", 0.3892, 0.3892, 0.3892], ["S", "16e", 0.863, 0.863, 0.863]], "relaxed_in": "r²SCAN", "starting_structure": "a calculated one from the Materials Project"}, "ground_state": {"method": "r²SCAN", "program": "dft", "energy_above_hull_meV_per_atom": 0, "magnetic_order": "ferromagnetic"}, "notes_on_the_results": {"notes": ["By Löwdin's projections, S1's p orbital along the axis of Vzz holds 1.46 electrons, and the two across it 1.64 each on average; S2's p orbital along the axis of Vzz holds 1.65 electrons, and the two across it 1.57 each on average. These counts move charge from anions to cations, so they compare only between sites with like neighbours, and to about 0.03 electron. In our tests an imbalance of under 0.2 electron followed the gradient poorly.", "The remaining notes are on the crystal's structure and ground state.", "The gap depends on the magnetic order: on the k-points of the final runs in r²SCAN, an order with opposed spins at +5.9 meV per Cr has a gap about 0.7 eV wider than the given order's.", "Without a U, the gap in r²SCAN of a compound with moments on an open d shell can be several times too narrow."]}, "run_times": {"this_property": ["r²SCAN single point with electric field gradients (14 atoms, 6×6×6 k-mesh, spin-polarised): 51 s on 4 vCPUs (Intel Xeon).", "r²SCAN single point (14 atoms, 6×6×6 k-mesh, spin-polarised): 64 s on 4 vCPUs (Intel Xeon).", "Together these used 7.7 vCPU-minutes."]}}